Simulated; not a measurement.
{"formula": "La2RhPdP2", "space_group": "P-6m2", "property": "relaxed structure and formation energy", "method": {"name": "r²SCAN", "program": "dft", "known_error": "On compounds other than oxides and halides in our tests, it missed measured formation enthalpies by 0.06 eV per atom and volumes by 1.6% on average. Its competing phases and elements may have used any of our builds. Put on one zero, their energies agreed within 0.13 meV per atom in nine of ten, but about one magnetic run in fifty ended in another state."}, "notes": ["A learned potential took the relaxation's first steps, and DFT finished it. No distortion of lower symmetry was looked for, except any that an order of spins or orbitals brings, so the crystal may be unstable against one.", "The hull is built from a list of measured and predicted phases of these elements, in the same method. Most of those were relaxed by a learned potential and then loosely by DFT, which in a few left the potential's cell as it was.", "In our tests the cohesive energies of 22 transition metals missed by 0.4 eV per atom on average, and a compound carries its elements' errors in proportion.", "The states at the Fermi level are averaged over about 0.1 eV.", "A label such as P1 counts that element's sites, in the structure's order.", "Our list of phases has no other structure of this formula, so none was compared."], "structure": {"cell": {"a": 4.188, "c": 8.256}, "sites": [["La", "2g", 0, 0, 0.2426], ["Rh", "1c", "1/3", "2/3", 0], ["Pd", "1f", "2/3", "1/3", 0.5], ["P", "1d", "1/3", "2/3", 0.5], ["P", "1e", "2/3", "1/3", 0]], "relaxed_in": "r²SCAN", "before_relaxation": {"source": "a calculated one from the Open Quantum Materials Database", "space_group": "P-6m2", "cell": {"a": 4.205, "c": 8.219}, "sites": [["La", "2g", 0, 0, 0.2438], ["Rh", "1c", "1/3", "2/3", 0], ["Pd", "1f", "2/3", "1/3", 0.5], ["P", "1d", "1/3", "2/3", 0.5], ["P", "1e", "2/3", "1/3", 0]]}}, "values": {"formation_energy_eV_per_atom": -1.415, "energy_above_hull_meV_per_atom": 6, "cohesive_energy_eV_per_atom": 5.44, "band_gap_eV": 0.0, "states_at_fermi_level_per_eV_per_atom": 0.26, "unenhanced_sommerfeld_coefficient_mJ_per_K2_per_mol_of_atoms": 0.62, "density_g_per_cm3": 7.27, "volume_Å3_per_atom": 20.9, "magnetic_order": "none", "dimensions_of_bonding": 3, "is_polar": false, "nearest_neighbours_Å": {"Pd–P": 2.42, "Rh–P": 2.42, "La–Rh": 3.14}, "neighbours": {"La": "3 Rh at 3.14 Å, 6 P (3 at 3.14 and 3 at 3.22 Å), 3 Pd at 3.22 Å and 1 La at 4.01 Å [LaP₆ octahedron, angles 81 to 98°]", "Rh": "3 P at 2.42 Å and 6 La at 3.14 Å [RhP₃ trigonal plane]", "Pd": "3 P at 2.42 Å and 6 La at 3.22 Å [PdP₃ trigonal plane]", "P1": "3 Pd at 2.42 Å and 6 La at 3.22 Å", "P2": "3 Rh at 2.42 Å and 6 La at 3.14 Å"}, "lowest_mixture_of_other_formulas": [{"formula": "LaPdP", "space_group": "P6_3/mmc", "share_of_atoms": 0.5, "formation_energy_eV_per_atom": -1.442, "structure_is_from": "the Materials Project"}, {"formula": "LaRhP", "space_group": "I4_1md", "share_of_atoms": 0.5, "formation_energy_eV_per_atom": -1.399, "structure_is_from": "the Materials Project"}], "energy_above_that_mixture_meV_per_atom": 6}, "notes_on_the_results": {"notes": ["Through its 6 P, La shares faces with 2 La, edges with 6 La, 3 Rh and 3 Pd, and corners with 12 La (La–P–La 135 to 136°), 3 Rh and 3 Pd. Through its 3 P, Rh shares edges with 6 La, and corners with 6 La and 6 Rh (Rh–P–Rh 120°). Through its 3 P, Pd shares edges with 6 La, and corners with 6 La and 6 Pd (Pd–P–Pd 120°).", "The formation energy is relative to double hcp La, fcc Rh, fcc Pd (ferromagnetic in r²SCAN, unlike the real metal; the moments lower that metal by about 10 meV per Pd atom) and black P (measured enthalpies usually start from red P or else from white P, which lies higher).", "No lower state came from starting with parallel or opposed spins."]}, "run_times": {"relaxation_and_ground_state": ["The learned potential PET-MAD, first guess at the structure, which DFT may not use (6 atoms): 10 s on 4 vCPUs (AMD EPYC).", "r²SCAN single point, 10 runs: from 8 s (6 atoms, 486 k-points, light settings) to 20 s (12 atoms, 243 k-points, spin-polarised, light settings) on 4 vCPUs (AMD EPYC), summing to 2.0 min.", "r²SCAN single point, 2 runs (12 atoms, spin-polarised, light settings): 23 s (250 k-points) and 26 s (300 k-points) on 16 vCPUs (AMD EPYC).", "r²SCAN relaxation (6 atoms, 405 k-points, 5 steps): 17 s on 4 vCPUs (AMD EPYC).", "r²SCAN single point with band energies (6 atoms, 500 k-points, bands at 158 k-points): 18 s on 4 vCPUs (AMD EPYC).", "Together these used 24 vCPU-minutes."]}}